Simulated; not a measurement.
{"formula": "Mn2GaAl", "space_group": "P4/mmm", "property": "electric field gradients and quadrupole couplings", "method": {"name": "r²SCAN", "program": "dft", "known_error": "In our tests on 74 crystals, none a known magnet or with a U, 83 quadrupole couplings lay typically 10% from the measured ones, but small ones can be far off, and in four salts with nearly degenerate d orbitals Fe's Mössbauer splittings were mostly 1.6 to 3 times too large."}, "notes": ["The gradients are for atoms at rest. Vzz is the tensor's principal value of largest size. A coupling is the size of eQVzz/h, for the isotope's tabulated quadrupole moment Q (Stone, IAEA, INDC(NDS)-0833, 2021).", "The gradients are those of the magnetic state, whose order, uneven filling of the orbitals or slight distortion can give a site a gradient or an asymmetry that the structure's symmetry forbids. Where it makes a site's atoms differ, the largest is given. An NQR line leaves out the hyperfine field of that order, which would split it.", "The remaining notes are on the crystal's structure and ground state.", "r²SCAN can give a metal moments that are too large, or that the real one lacks, and can choose the wrong order.", "r²SCAN's large moments on Mn made several metals' volumes over 5% too large in our tests."], "caution": "Some of these results are doubtful; see the notes after them.", "structure": {"cell": {"a": 3.915, "c": 3.646}, "sites": [["Mn", "2e", 0, 0.5, 0.5], ["Ga", "1a", 0, 0, 0], ["Al", "1c", 0.5, 0.5, 0]], "relaxed_in": "r²SCAN", "starting_structure": "a calculated one from the Alexandria database"}, "values": {"sites": {"Mn": {"Vzz_1e21_V_per_m2": 5.18, "asymmetry": 0.28, "isotope": "55Mn", "quadrupole_coupling_size_MHz": 41.3, "highest_NQR_line_MHz": 12.2}, "Ga": {"Vzz_1e21_V_per_m2": -2.22, "asymmetry": 0.0, "isotope": "69Ga", "quadrupole_coupling_size_MHz": 9.18, "highest_NQR_line_MHz": 4.59}, "Al": {"Vzz_1e21_V_per_m2": -1.51, "asymmetry": 0.0, "Vzz_axis": "along c", "isotope": "27Al", "quadrupole_coupling_size_MHz": 5.37, "highest_NQR_line_MHz": 1.61}}}, "ground_state": {"method": "r²SCAN", "program": "dft", "energy_above_hull_meV_per_atom": 0, "magnetic_order": "antiferromagnetic"}, "notes_on_the_results": {"notes": ["By Löwdin's projections, Al's p orbital along the axis of Vzz holds 0.96 electrons, and the two across it 0.78 each on average. These counts move charge from anions to cations, so they compare only between sites with like neighbours, and to about 0.03 electron. In our tests an imbalance of under 0.2 electron followed the gradient poorly.", "At Mn and Ga, a coarser mesh of k-points may change the gradient by up to a quarter, or by 0.04 × 10²¹ V/m² where it is small.", "The remaining notes are on the crystal's structure and ground state.", "Against the structure on which the magnetic orders were first compared, the lowest one's relaxation strains the crystal by up to 2.9%."]}, "run_times": {"this_property": ["r²SCAN single point with electric field gradients, 2 runs (8 atoms, spin-polarised): 24 s (1,536 k-points) and 43 s (3,584 k-points) on 16 vCPUs (AMD EPYC).", "r²SCAN single point (8 atoms, 810 k-points, spin-polarised): 42 s on 4 vCPUs (AMD EPYC).", "Together these used 21 vCPU-minutes."]}}